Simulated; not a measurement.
{"formula": "CsLiBr2", "space_group": "P4/nmm", "property": "relaxed structure and formation energy", "method": {"name": "r²SCAN+rVV10", "program": "dft", "known_error": "On compounds with a large volume per atom in our tests, it missed measured formation enthalpies by 0.06 eV per atom and volumes by 1.7% on average. Its competing phases and elements may have used any of our builds. Put on one zero, their energies agreed within 0.13 meV per atom in nine of ten, but about one magnetic run in fifty ended in another state."}, "notes": ["A learned potential took the relaxation's first steps, and DFT finished it. No distortion of lower symmetry was looked for, except any that an order of spins or orbitals brings, so the crystal may be unstable against one.", "The hull is built from a list of measured and predicted phases of these elements, in the same method. Most of those were relaxed by a learned potential and then loosely by DFT, which in a few left the potential's cell as it was.", "A label such as Br1 counts that element's sites, in the structure's order.", "The formation energy is relative to bcc Cs, bcc Li and solid Br₂.", "The gap of a halide in r²SCAN+rVV10 is typically 25 to 35% too narrow, by our tests."], "values": {"formation_energy_eV_per_atom": -1.897, "energy_above_hull_meV_per_atom": 1, "cohesive_energy_eV_per_atom": 3.24, "band_gap_eV": 4.99, "gap_is_direct": false, "least_direct_gap_eV": 5.26, "density_g_per_cm3": 3.85, "volume_Å3_per_atom": 32.29, "magnetic_order": "none", "dimensions_of_bonding": 3, "is_polar": false, "nearest_neighbours_Å": {"Li–Br": 2.48, "Cs–Br": 3.57}, "neighbours": {"Cs": "9 Br (1 at 3.57, 4 at 3.65 and 4 at 3.89 Å) and 1 Li at 3.75 Å", "Li": "5 Br (1 at 2.48 and 4 at 2.70 Å) [LiBr₅ square pyramid]", "Br1": "4 Li at 2.70 Å and 4 Cs at 3.89 Å", "Br2": "1 Li at 2.48 Å and 5 Cs (1 at 3.57 and 4 at 3.65 Å)"}, "shortest_distances_of_other_pairs_Å": {"Li–Li": 3.99}, "lowest_mixture_of_other_formulas": [{"formula": "Cs3Li2Br5", "space_group": "Imm2", "share_of_atoms": 0.833, "formation_energy_eV_per_atom": -1.931, "structure_is_from": "the Materials Project"}, {"formula": "LiBr", "space_group": "Fm-3m", "share_of_atoms": 0.167, "formation_energy_eV_per_atom": -1.736, "structure_is_from": "the Materials Project"}], "energy_above_that_mixture_meV_per_atom": 1}, "structure": {"origin_choice": 2, "cell": {"a": 5.135, "c": 9.798}, "sites": [["Cs", "2c", 0.25, 0.25, 0.2982], ["Li", "2c", 0.25, 0.25, 0.9157], ["Br", "2a", 0.75, 0.25, 0], ["Br", "2c", 0.25, 0.25, 0.6627]], "relaxed_in": "r²SCAN+rVV10", "before_relaxation": {"source": "a calculated one from the Materials Project", "space_group": "P4/nmm", "origin_choice": 2, "cell": {"a": 5.181, "c": 9.93}, "sites": [["Cs", "2c", 0.25, 0.25, 0.3], ["Li", "2c", 0.25, 0.25, 0.9175], ["Br", "2a", 0.75, 0.25, 0], ["Br", "2c", 0.25, 0.25, 0.6659]]}}, "notes_on_the_results": {"notes": ["Through its 5 Br, Li shares edges with 4 Li, and corners with 4 Li (Li–Br–Li 144°). That count leaves out Cs.", "Another structure of this formula, one built by analogy in space group Cmcm, lies 3 meV per atom above the crystal, which counts as a tie, and its volume is about 3% larger.", "The relaxed crystal is itself among the listed phases, one from the Materials Project, and the Materials Project or the COD lists a sample in its space group.", "No moments survive from a start with parallel spins.", "The band gap is indirect, from A to Γ. The least direct gap lies at Γ."]}, "run_times": {"relaxation_and_ground_state": ["r²SCAN+rVV10 single point, 2 runs (8 atoms): 7 s (36 k-points, spin-polarised) and 9 s (150 k-points) on 4 vCPUs (AMD EPYC).", "r²SCAN+rVV10 relaxation (8 atoms, 36 k-points, 6 steps): 13 s on 4 vCPUs (AMD EPYC).", "r²SCAN+rVV10 single point with band energies, 3 runs (8 atoms, 75 k-points): from 7 s (bands at 6 k-points) to 11 s (bands at 44 k-points) on 4 vCPUs (AMD EPYC), summing to 26 s.", "Together these used 3.7 vCPU-minutes."]}}